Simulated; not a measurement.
{"formula": "CuHg2GaTe4", "space_group": "I-42m", "property": "surface energy and work function", "of": {"face": "(1 1 0)", "termination": "half a plane of Hg2Te2, with CuGaTe2 at 2.22 Å beneath it as cut"}, "method": {"name": "r²SCAN+rVV10 on a slab", "program": "dft", "known_error": "In our r²SCAN tests, work functions were 0.2 eV too low on average and up to 0.7 (37 faces of 16 crystals), and five elements' mean surface energies within 21% of measurement; compounds' are untested."}, "notes": ["The surface stress is rough: in our test on one face of a metal, it went from 0.8 to 1.9 N/m with the mesh and the thickness.", "The cut leaves half of one plane on each side, and a face that ends in a whole plane can have very different values.", "The cut breaks 7.2 Hg–Te (2.81 Å) and 3.6 Cu–Te (2.58 Å) bonds per nm², for the two new faces together.", "The slab is bare and stoichiometric. A learned potential (PET-OMat) chose its cut and starting positions, from which r²SCAN+rVV10 relaxed it. A reconstruction may have been missed, and no other thickness was tried.", "The values leave out spin–orbit coupling.", "The remaining notes are on the crystal's structure and ground state.", "r²SCAN+rVV10 puts Cu's and Ag's filled d levels too high, so such a compound's gap is typically 0.6 to 1.1 eV too narrow, and can close."], "caution": "Some of these results are doubtful; see the notes after them.", "structure": {"cell": {"a": 6.214, "c": 12.686}, "sites": [["Cu", "2a", 0, 0, 0], ["Hg", "4d", 0, 0.5, 0.25], ["Ga", "2b", 0, 0, 0.5], ["Te", "8i", 0.245, 0.245, 0.1117]], "relaxed_in": "r²SCAN+rVV10", "starting_structure": "a calculated one, made by putting other elements into a structure from the Materials Project or the Crystallography Open Database and relaxing it with the learned potential PET-OMat", "slab": {"atoms": 24, "thickness_A": 13.2, "surface_cell": {"a": 7.72, "b": 7.72, "gamma": 110.6}}}, "values": {"surface_energy_J_per_m2": 0.46, "work_function_eV": null, "tensile_surface_stress_averaged_over_directions_N_per_m": 0.2, "outer_atoms_move_out_from_slab_middle_A": {"Hg": -0.78, "Te": 0.12}}, "ground_state": {"method": "r²SCAN+rVV10", "program": "dft", "energy_above_hull_meV_per_atom": 13, "magnetic_order": "none"}, "notes_on_the_results": {"notes": ["The crystal has next to no gap, but the slab has one of 0.78 eV, and its Fermi level is taken at the middle of that. So its levels are unreliable, and aren't given as values.", "Relaxing moves Hg atoms by up to 1.1 Å, so the values are of a face that has rearranged, and may no longer end as it was cut.", "Another cut of this face gives 0.36 J/m², as the mean of its two sides.", "The remaining notes are on the crystal's structure and ground state.", "Another structure of this formula, one from Alexandria in space group I-4, lies 13 meV per atom below the crystal."]}, "run_times": {"this_property": ["The learned potential PET-OMat, first guess at the structure, which DFT may not use (8 atoms): 11 s on 4 vCPUs (AMD EPYC).", "The learned potential PET-OMat, screening and relaxations of candidate slabs, 3 runs (at most 112 atoms): from 35 s (1 face) to 4.3 min (13 faces) on 16 vCPUs, summing to 5.7 min.", "r²SCAN+rVV10 relaxation in a fixed cell, 4 runs (cell with vacuum): from 38 s (16 atoms, 36 k-points, 6 steps) to 3.8 min (48 atoms, 18 k-points, 7 steps) on 16 vCPUs (AMD EPYC), summing to 7.3 min.", "r²SCAN+rVV10 single point, 7 runs: from 24 s (16 atoms, 81 k-points, cell with vacuum) to 2.5 min (48 atoms, 36 k-points, cell with vacuum) on 16 vCPUs (AMD EPYC), summing to 8.4 min.", "r²SCAN+rVV10 single point with band energies, 4 runs (cell with vacuum): from 31 s (16 atoms, 81 k-points, bands at 16 k-points) to 3.5 min (48 atoms, 36 k-points, bands at 14 k-points) on 16 vCPUs (AMD EPYC), summing to 7.7 min.", "Together these used 7.8 vCPU-hours.", "These runs were for 4 cuts of its faces together."]}}